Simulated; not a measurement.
{"step": "CH3CH2OH* + Cl* → CH3CH2O* + HCl*", "face": "W(110)", "about": "Part of a network of reactions for the thermal atomic layer deposition of W on itself. The slab was cut from the crystal at rev-vdW-DF2's lattice (a = 3.172 Å), and is 6.7 Å thick, with its lowest 50% of atoms held. In rev-vdW-DF2's tests of this slab with Cl, CO and an adatom, a finer k-mesh than the energies' moved an energy of adsorption by up to 0.04 eV (2.1%), a wider cell (where the site was the same) by 0.010 eV (0.5%), and more held layers by 0.02 eV (0.8%), where the percentages are of those energies' mean size.", "method": "Plane-wave PAW DFT in our DFT code. rev-vdW-DF2 made the structures and vibrations, from starts that learned potentials proposed, and r²SCAN+rVV10, optB88-vdW and RPBE are single points on those structures. optB88-vdW is close kin to rev-vdW-DF2, so their agreement shows little, and RPBE has no dispersion, so it binds large fragments too weakly. A star marks what is adsorbed. Each fragment is alone in its cell on a clean face, where a film that grows is crowded and rough. Energies are electronic, with no zero-point energy unless they say so. The slab is W64, with its lowest 32 atoms held, in a cell of 1.14 nm² by 25 Å, with a dipole correction. Its k-mesh is 3×3 for structures and 3×3 for energies, which are extrapolated from a Gaussian smearing of 0.2 eV. Each energy had a search for lower electronic states. rev-vdW-DF2's also tested for a magnet, and the other methods have spin only where it found one. Wavenumbers are with the slab held still, so by the reduced mass the stretch of a bond to one of its atoms is too low, by up to about half where that atom is much the lighter. Reactants and products are each at their lowest found, and apart, from runs that aren't among those timed here. Atoms count as bonded within 1.22 times the sum of their covalent radii plus 0.1 Å, and hollows of different stacking aren't told apart.", "search": "The learned potential PET-MAD began 18 scans and 40 guesses with the bonds half made, and refined the lowest, which it also tried at 24 other places. Another learned potential climbed from 32 copies of the lowest tops. DFT tried 3 of the lowest paths, and a lower one may exist. Moves between sites and conformers are taken to be faster than the step. One calculator jumped between all these structures, which is the likely cause of any warning on its trajectory's energy.", "known_errors": ["Against 15 barriers of small molecules on Ru, Rh, Ir and NiAl, derived from measurements (three are those of functionals that match molecular beams, one of them RPBE), the mean absolute error was 0.41 eV (46% of the mean size) in rev-vdW-DF2, 0.50 (55%) in r²SCAN+rVV10, 0.35 (39%) in optB88-vdW and 0.16 (18%) in RPBE. On average rev-vdW-DF2 put the 7 from the gas 0.56 eV (77%) too low, the 5 splittings on the surface 0.29 eV (31%) too low and the 3 recombinations 0.28 eV (22%) too high. In rev-vdW-DF2, 29 differences between them of over 0.2 eV (0.87 on average) were 58% off, and 86% had the right sign. So rev-vdW-DF2 missed our pass mark (0.2 eV and 25%, with differences under 50% off and 85% right in sign). RPBE met it. Trends between faces are barely tested. No measured case had a halogen, a precursor or a large ligand, or was on Mo or a silicide.", "A random 162 steps were searched again on PET-MAD alone, about three times as hard and from another seed. In rev-vdW-DF2 its top was over 0.1 eV lower (about 14% of a typical barrier) in 24, and that much higher in 11. Only 10 of the lower ones were converged saddles that lead to the products, and those were at most 0.5 eV lower.", "As a test of the program alone, VASP made r²SCAN+rVV10 single points on the same structures for 1099 steps of smaller fragments without spin. Its barriers differed from our DFT code's by a mean 0.004 eV (0.6% of their mean size), and by at most 0.03."], "outcome": "The top is a saddle that was converged on DFT's forces, with a negative curvature along its mode. DFT relaxations from its two sides gave the structures before and after it. Those could stop at 0.05 eV/Å, so either may be a shelf and no true minimum.", "reaction_energy_eV": {"rev-vdW-DF2": 0.85, "r²SCAN+rVV10": 0.92, "optB88-vdW": 0.81, "RPBE": 0.93, "range": "0.12 eV, 14% of their mean size (0.11 eV without RPBE)", "signs": "agree"}, "in_rev-vdW-DF2": {"apart": {"CH3CH2OH*": "O to 1 W", "Cl*": "Cl to 3 W", "CH3CH2O*": "O to 3 W", "HCl*": "Cl to 1 W"}, "along_the_path": {"before": {"eV_against_the_top_on_the_structures_mesh": -1.14, "parting_O8–H9_Å": 1.0, "forming_H9–Cl10_Å": 2.01, "bonded": "O to 1 W; Cl to 1 W"}, "top": {"eV_against_the_top_on_the_structures_mesh": 0.0, "parting_O8–H9_Å": 3.95, "forming_H9–Cl10_Å": 1.31, "bonded": "O to 1 W; Cl to 1 W"}, "after": {"eV_against_the_top_on_the_structures_mesh": -0.06, "parting_O8–H9_Å": 4.39, "forming_H9–Cl10_Å": 1.31, "bonded": "O to 1 W; Cl to 1 W"}}, "at_the_top": {"bonds_to_the_slab_Å": {"O8–W(s)": [1.88], "Cl10–W(s)": [2.77]}, "own_bonds_Å": {"C1–C5": 1.52, "C5–O8": 1.42, "H9–Cl10": 1.31}, "bader_charge_e": -0.52, "bader_charges_e": {"C1": 0.03, "C5": 0.51, "O8": -1.07, "Cl10": -0.29}, "work_function_eV": {"clean": 5.02, "with_it": 4.23}, "d_band_centre_of_the_bonded_atoms_when_clean_eV": 0.0, "largest_move_of_a_slab_atom_Å": 0.25, "wavenumbers_cm-1": "114i 41 42 52 76 83 102 123 179 269 282 372 509 775 902 1033 1070 1117 1246 1330 1353 1418 1424 1442 2641 2862 2902 2938 2986 3020", "structure_Å": "C1 0.00 0.00 3.73; H2 -0.22 -1.05 3.98; H3 0.41 0.50 4.62; H4 0.78 0.01 2.95; C5 -1.25 0.72 3.26; H6 -2.02 0.74 4.05; H7 -1.01 1.77 2.97; O8 -1.81 0.06 2.14; H9 -4.95 -2.20 2.93; Cl10 -3.70 -2.57 2.80; W(s) -1.84 0.05 0.25; W(s) -3.69 -2.57 0.04"}}, "run_times": ["a search for a fragment's poses with the learned potential PET-MAD (73 atoms): 358 s on 16 vCPUs (Intel Xeon).", "a search for a step's saddles with the learned potential PET-MAD (74 atoms): 1,133 s on 16 vCPUs (AMD EPYC).", "rev-vdW-DF2 search for a saddle and its ends in our DFT code, with the learned potential PET-MAD choosing the steps (74 atoms): 8,196 s on 16 vCPUs (Intel Xeon).", "rev-vdW-DF2 relaxation of a slab in our DFT code (64 atoms): 78 s on 16 vCPUs (Intel Xeon).", "rev-vdW-DF2 single point on a slab in our DFT code, with a search for lower electronic states, 3 runs (64 to 74 atoms): 122 to 634 s each on 16 vCPUs (AMD EPYC, Intel Xeon).", "r²SCAN+rVV10 single point on a slab in our DFT code, with a search for lower electronic states, 2 runs (64 to 74 atoms): 151 to 181 s each on 16 vCPUs (AMD EPYC).", "optB88-vdW single point on a slab in our DFT code, with a search for lower electronic states, 2 runs (64 to 74 atoms): 45 to 86 s each on 16 vCPUs (AMD EPYC).", "RPBE single point on a slab in our DFT code, with a search for lower electronic states, 2 runs (64 to 74 atoms): 29 to 128 s each on 16 vCPUs (AMD EPYC, Intel Xeon).", "searches for saddles and their ends with a learned potential, and not DFT (74 atoms): 33 s on one shared H100.", "rev-vdW-DF2 force constants of an adsorbate by finite differences in our DFT code, 2 runs (74 atoms): 1,837 to 3,003 s each on 16 vCPUs (AMD EPYC, Intel Xeon)."]}